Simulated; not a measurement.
{"formula": "Tl2InVBr6", "space_group": "P-1", "property": "band gap", "method": {"name": "HSE06, without phonons or spin–orbit coupling, but for the values that name the coupling", "program": "dft", "known_error": "In our tests on 44 magnetic insulators of 3d metals, HSE06 missed the measured gap, mostly an edge of absorption, by 0.7 eV on average, and was usually too wide."}, "notes": ["Whether the gap is direct is judged in the zone of the magnetic cell, which is twice as large as the crystal's primitive cell and folds its bands.", "HSE06 can hold up moments and open a false gap in a compound that is really a metal, as many with one d electron or a mixed valence are.", "That is with the moments along c, and is only an estimate, since a magnet's band edges may be other states in the two methods.", "The remaining notes are on the crystal's structure and ground state.", "r²SCAN+U+rVV10 can choose the wrong magnetic order, or give one to a crystal that really has none.", "With a U, an order of the d orbitals can distort a crystal far more than it really does."], "caution": "The crystal's structure or ground state is in some doubt; see the notes after the results.", "structure": {"cell": {"a": 7.239, "b": 7.323, "c": 7.355, "alpha": 67.32, "beta": 67.41, "gamma": 67.77}, "sites": [["Tl", "2i", 0.2501, 0.257, 0.2525], ["In", "1a", 0, 0, 0], ["V", "1h", 0.5, 0.5, 0.5], ["Br", "2i", 0.1821, 0.6871, 0.3636], ["Br", "2i", 0.3041, 0.6332, 0.8174], ["Br", "2i", 0.3696, 0.18, 0.6877]], "relaxed_in": "r²SCAN+U+rVV10 (U = 1 eV on V)", "starting_structure": "a calculated one from the Alexandria database"}, "values": {"band_gap_eV": 1.51, "gap_type": "direct", "least_direct_gap_eV": 1.51, "band_gap_with_spin_orbit_eV": 1.49, "sizes_of_the_largest_moments_within_atomic_spheres_μB": {"V": 1.85}}, "ground_state": {"method": "r²SCAN+U+rVV10", "program": "dft", "energy_above_hull_meV_per_atom": 117, "band_gap_eV": 0.66, "band_gap_with_spin_orbit_eV": 0.64, "magnetic_order": "antiferromagnetic"}, "notes_on_the_results": {"notes": ["The gap with spin–orbit coupling is HSE06's, less the 0.02 eV that the coupling takes from the gap in r²SCAN+U+rVV10 on this structure.", "The remaining notes are on the crystal's structure and ground state.", "The crystal's relaxation began in space group R3 with 10 atoms in the primitive cell, and didn't keep that symmetry.", "The spins lie 7.2 Å or more apart and hardly couple, so they would be paramagnetic at all but the lowest temperatures."]}, "run_times": {"this_property": ["HSE06 single point with band energies (20 atoms, 18 k-points, bands at 8 k-points, spin-polarised): 2.7 min on 32 vCPUs (Intel Xeon)."]}}